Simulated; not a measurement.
{"formula": "BaCa2V2O8", "space_group": "R-3", "property": "electric field gradients and quadrupole couplings", "method": {"name": "r²SCAN", "program": "dft", "known_error": "In our tests on 74 crystals, 83 quadrupole couplings of various elements lay typically 10% from the measured ones, and within 25% four times in five, though small ones can be far off."}, "notes": ["The gradients are for atoms at rest. Vzz is the tensor's principal value of largest size. A coupling is the size of eQVzz/h, for the isotope's tabulated quadrupole moment Q (Stone, IAEA, INDC(NDS)-0833, 2021). A site's number counts its element's sites in the structure's order.", "The remaining notes are on the crystal's structure and ground state.", "In our tests on thirteen oxides of pentavalent V, the gap in r²SCAN was from 13% narrower than the measured one to 30% wider, and more often wider."], "caution": "Some of these results are doubtful; see the notes after them.", "structure": {"cell": {"a": 5.562, "c": 19.838}, "sites": [["Ba", "3a", 0, 0, 0], ["Ca", "6c", 0, 0, 0.199], ["V", "6c", 0, 0, 0.4115], ["O", "6c", 0, 0, 0.3264], ["O", "18f", 0.0096, 0.4191, 0.2269]], "relaxed_in": "r²SCAN", "starting_structure": "a calculated one from the Open Quantum Materials Database"}, "values": {"sites": {"Ba": {"Vzz_1e21_V_per_m2": -19.1, "asymmetry": 0.0, "isotope": "137Ba", "quadrupole_coupling_size_MHz": 109, "highest_NQR_line_MHz": 54.6}, "Ca": {"Vzz_1e21_V_per_m2": -0.049, "asymmetry": 0.0, "isotope": "43Ca", "quadrupole_coupling_size_MHz": 0.048, "highest_NQR_line_MHz": 0.01}, "V": {"Vzz_1e21_V_per_m2": -0.54, "asymmetry": 0.0, "Vzz_axis": "along c (towards a neighbouring O)", "isotope": "51V", "quadrupole_coupling_size_MHz": 0.673, "highest_NQR_line_MHz": 0.144}, "O1": {"Vzz_1e21_V_per_m2": 1.16, "asymmetry": 0.0, "isotope": "17O", "quadrupole_coupling_size_MHz": 0.716, "highest_NQR_line_MHz": 0.215}, "O2": {"Vzz_1e21_V_per_m2": -2.6, "asymmetry": 0.88, "isotope": "17O", "quadrupole_coupling_size_MHz": 1.61, "highest_NQR_line_MHz": 0.433}}}, "ground_state": {"method": "r²SCAN", "program": "dft", "energy_above_hull_meV_per_atom": 0, "magnetic_order": "none"}, "notes_on_the_results": {"notes": ["By Löwdin's projections, V's d orbitals hold 3.29 electrons, and dxy + dx²−y² − (dxz + dyz)/2 − dz² is −0.06, with z along the axis of Vzz. These counts move charge from anions to cations, so they compare only between sites with like neighbours, and to about 0.03 electron. A positive imbalance makes Vzz more positive, but uneven p orbitals, which aren't counted, often outweigh it.", "Where the asymmetry is near 1, Vzz's sign and axis say little."]}, "run_times": {"this_property": ["r²SCAN single point with electric field gradients (13 atoms, 245 k-points): 13 s on 4 vCPUs (AMD EPYC).", "r²SCAN single point (13 atoms, 245 k-points): 15 s on 4 vCPUs (AMD EPYC).", "Together these used 1.9 vCPU-minutes."]}}